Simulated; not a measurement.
{"formula": "SrTaO2N", "space_group": "Cc", "property": "effective masses", "method": {"name": "r²SCAN without spin–orbit coupling or phonons, as the bare bands' conductivity masses, averaged over each edge's carriers at 300 K", "program": "The DFT code and BoltzTraP2 26.3.1", "known_error": "In our tests against HSE06 with spin–orbit coupling, r²SCAN's mean masses were 8% off for the electrons of 12 semiconductors and 13% off for the holes of nine, which were mostly too light."}, "notes": ["A carrier's mass is the harmonic mean over directions.", "The distance to the next band is the least at one k-point, among the states within 0.1 eV of the edge.", "Spin–orbit coupling on its heavy atoms can change the masses markedly.", "Values are capped at 50 mₑ. A heavier mass is only rough, and the interpolation's noise can make it far too light.", "Coordinates of k are in the reciprocal axes of the conventional cell.", "The remaining notes are on the crystal's structure and ground state.", "The gap in r²SCAN is typically 20 to 30% too narrow, by our tests."], "values": {"electron_mass_mₑ": 0.75, "electron_masses_by_direction_mₑ": {"along b": 0.57, "along c": 0.58, "along a": 2.0}, "electron_density_of_states_mass_mₑ": 1.3, "effective_density_of_conduction_states_at_300_K_per_cm3": 3.7e+19, "conduction_bottom_at": "Γ", "distance_to_the_next_conduction_band_eV": 0.04, "hole_mass_mₑ": 1.0, "hole_masses_by_direction_mₑ": {"along a": 0.65, "along b": 0.69, "along c": "over 50"}, "hole_density_of_states_mass_mₑ": 3.5, "effective_density_of_valence_states_at_300_K_per_cm3": 1.6e+20, "valence_top_at": "zone-boundary point k = (0, 0, 0.5)", "distance_to_the_next_valence_band_eV": 0.0}, "structure": {"cell": {"a": 8.088, "b": 8.171, "c": 7.943, "beta": 90.11}, "sites": [["Sr", "4a", 0, 0.0032, 0], ["Sr", "4a", 0.0132, 0.4965, 0.4959], ["Ta", "4a", 0.247, 0.2464, 0.7477], ["Ta", "4a", 0.2635, 0.2361, 0.2453], ["O", "4a", 0.0186, 0.2619, 0.2043], ["O", "4a", 0.2301, 0.2594, 0.4925], ["O", "4a", 0.2748, 0.4955, 0.7422], ["O", "4a", 0.3022, 0.2564, 0.9928], ["N", "4a", 0.0144, 0.2518, 0.7762], ["N", "4a", 0.2607, 0.0016, 0.2427]], "relaxed_in": "r²SCAN", "starting_structure": "a calculated one from the Open Quantum Materials Database"}, "ground_state": {"method": "r²SCAN", "program": "dft", "energy_above_hull_meV_per_atom": 0, "magnetic_order": "none"}, "notes_on_the_results": {"notes": ["The valence band comes within 0.02 eV of its top at Γ too.", "Holes, whose edge lies at the zone-boundary point k = (0, 0, 0.5): 0.65 mₑ along a, 0.69 along b and 96 along c, with a harmonic mean of 1.00. Their band comes within 0.02 eV of that edge at Γ, where the gap counts as direct. Their density-of-states mass, with all bands and valleys, is 3.48 mₑ. Two bands meet at the edge, to within 5 meV.", "The remaining notes are on the crystal's structure and ground state.", "The crystal's relaxation began in space group P1 with 20 atoms in the primitive cell, and ended within 0.03 Å of the higher symmetry of space group Cc."]}, "run_times": {"this_property": ["r²SCAN single point with band energies, 6 runs (20 atoms, 32 k-points): from 16 s (bands at 57 k-points) to 44 s (bands at 290 k-points) on 16 vCPUs (AMD EPYC), summing to 2.9 min.", "r²SCAN single point with band energies (20 atoms, 32 k-points, bands at 1 k-point): 13 s on 4 vCPUs (Intel Xeon).", "BoltzTraP2, band interpolation and Boltzmann transport (20 atoms, 6 bands, 815 irreducible k-points): 28 s on 4 vCPUs (AMD EPYC).", "Together these used 48 vCPU-minutes."]}}